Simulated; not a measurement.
{"formula": "MnPS3", "space_group": "C2/m", "property": "magnetic ordering temperature, exchange couplings and magnons", "method": {"name": "r²SCAN linear response, with a classical Monte Carlo", "program": "The DFT code and UppASD 6.0.2"}, "notes": ["The spins are turned slightly, with all the electrons free to relax, and the energy is mapped on E = −Σ J e·e over pairs of unit vectors, so a positive J favours parallel spins.", "The magnons are from linear spin-wave theory without anisotropy.", "The Curie–Weiss temperature is much rougher than an ordering temperature, and can have the wrong sign where couplings compete.", "A coupling's neighbours are the number of such pairs that an atom of its first site has, on average.", "With the same couplings, quantum spins S would have mean-field and Curie–Weiss temperatures (S + 1)/S times as large as these classical ones.", "The remaining notes are on the crystal's structure and ground state.", "Without a U, the gap in r²SCAN+rVV10 of a compound with moments on an open d shell can be several times too narrow.", "r²SCAN+rVV10 can choose the wrong magnetic order, or give one to a crystal that really has none."], "caution": "Some of these results are doubtful; see the notes after them.", "values": {"neel_temperature_K": 108, "mean_field_temperature_K": 197, "curie_weiss_temperature_K": -236, "model_keeps_the_order": true, "magnon_bandwidth_meV": 20, "fastest_magnon_speed_km_per_s": 11, "slowest_magnon_speed_km_per_s": 1.0, "mean_spins_with_what_they_induce_μB": {"Mn": 4.95}, "chief_couplings": [{"pair": "Mn–Mn", "distance_Å": 3.47, "neighbours": 2, "spins": "opposed", "J_meV": -12.8}, {"pair": "Mn–Mn", "distance_Å": 3.5, "neighbours": 1, "spins": "opposed", "J_meV": -11.5}, {"pair": "Mn–Mn", "distance_Å": 6.03, "neighbours": 6, "spins": "parallel", "J_meV": -0.6}, {"pair": "Mn–Mn", "distance_Å": 6.95, "neighbours": 1, "spins": "opposed", "J_meV": -6.0}, {"pair": "Mn–Mn", "distance_Å": 6.97, "neighbours": 2, "spins": "opposed", "J_meV": -5.9}, {"pair": "Mn–Mn", "distance_Å": 7.64, "neighbours": 4, "spins": "half opposed", "J_meV": -0.26}]}, "measured": ["Measured: Curie-Weiss temperature -217 K.", "Measured: Néel temperature 78 K.", "Measured: Néel temperature 82 K (31P NMR).", "Measured: highest magnon energy 11.55 meV (at 1.8 K, by inelastic neutron scattering, on a single crystal)."], "structure": {"cell": {"a": 6.03, "b": 10.449, "c": 6.781, "beta": 107.02}, "sites": [["Mn", "4g", 0, 0.1673, 0], ["P", "4i", 0.4438, 0, 0.8305], ["S", "4i", 0.2558, 0, 0.248], ["S", "8j", 0.2449, 0.3373, 0.2497]], "relaxed_in": "r²SCAN+rVV10", "starting_structure": "a calculated one from the Materials Project"}, "ground_state": {"method": "r²SCAN+rVV10", "program": "dft", "energy_above_hull_meV_per_atom": 0, "magnetic_order": "antiferromagnetic"}, "notes_on_the_results": {"notes": ["In this calculation it is an insulator.", "All of one atom's couplings add up to: Mn +51.0 meV. In such a sum each counts as positive where it favours this order. The model fades them out between 7 and 14 Å, and each sum is of the faded ones, though the chief couplings are given whole. In the model, parallel spins lie 56 meV per spin above this order, with the structure held.", "In the model this order is stable against every small turn, so no spiral, canting or other order lies lower.", "In one direction its order has next to no stiffness, since its layers or chains are hardly coupled or since couplings cancel, and a lone layer or chain of such spins never quite orders. So the Monte Carlo's figure is only an estimate: the temperature at which the order spreads across the finite sample that was simulated, or across one of its layers. Whether and where the real crystal orders would depend on its anisotropy and on quantum fluctuations, which are left out.", "The response is on a k-mesh of 100 points, with a smearing of 0.05 eV.", "For Cr, Mn, Fe and Ni, r²SCAN's couplings are usually too strong (judging by Alaei et al., arXiv:2504.15764). Classical spins order too low, which partly hides that in the temperature."]}, "run_times": {"this_property": ["r²SCAN single point (10 atoms, 80 k-points, spin-polarised, light settings): 34 s on 4 vCPUs (Intel Xeon).", "r²SCAN single point with exchange couplings (10 atoms, 100 k-points, spin-polarised): 5.3 min on 16 vCPUs (Intel Xeon).", "UppASD, classical Heisenberg Monte Carlo temperature scan with the model's ground state and spin waves (2 spins and 111 couplings per cell, supercells of some thousands of spins): 11 min on 2 vCPUs (AMD EPYC).", "Together these used 1.8 vCPU-hours."]}}